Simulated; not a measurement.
{"formula": "LaMn3Ti4O12", "space_group": "Im-3", "property": "Bader charges", "method": {"name": "r²SCAN+U (U = 1.7 eV on Mn and 1.4 eV on Ti), with Bader's analysis of the density", "program": "our DFT code", "known_error": "In our tests on over 100 crystals, our DFT code's and VASP's mean charges of an element differed by 0.01 e in the median, and by about 0.3 e at most, in perchlorates, where our DFT code's match a calculation with all the electrons."}, "notes": ["A Bader charge is not an oxidation state: in a salt it's usually smaller, and in an alloy it also counts how the atoms share the space.", "Our own script averages the atoms' charges, and gives any maximum of the density on a bond between two like atoms of a non-metal or metalloid to those atoms.", "Electrons between the atoms, as in an electride, count as an atom's unless the density has a maximum there.", "The remaining notes are on the crystal's structure and ground state.", "r²SCAN+U can choose the wrong magnetic order, or give one to a crystal that really has none."], "caution": "The crystal's structure or ground state is in some doubt; see the notes after the results.", "structure": {"cell": {"a": 7.589}, "sites": [["La", "2a", 0, 0, 0], ["Mn", "6b", 0, 0.5, 0.5], ["Ti", "8c", 0.25, 0.25, 0.25], ["O", "24g", 0, 0.1896, 0.2951]], "relaxed_in": "r²SCAN+U (U = 1.7 eV on Mn and 1.4 eV on Ti)", "starting_structure": "a calculated one from the Materials Project"}, "values": {"mean_charges_e": {"La": 2.13, "Mn": 1.55, "Ti": 2.3, "O": -1.33}, "mean_basin_volumes_Å3": {"La": 16.3, "Mn": 10.5, "Ti": 6.9, "O": 11.9}}, "ground_state": {"method": "r²SCAN+U", "program": "our DFT code", "energy_above_hull_meV_per_atom": 31, "magnetic_order": "ferromagnetic", "kind_of_order_is_decided_in_this_method": false}, "notes_on_the_results": {"notes": ["The remaining notes are on the crystal's structure and ground state.", "The lowest calculated mixture of competing phases rests on the fitted energy of Mn, with which that metal's compounds are usually off by 0.1 eV for each of its atoms, and seldom by over 0.3. Alloys and other metal-rich compounds of Mn are left out in r²SCAN+U, and one of them might lower the mixture.", "The magnetic order is undecided, since the lowest states are too close to rank with confidence.", "The ground state's Fermi level lies about 0.8 eV above a gap of about 0.8 eV, with 1 electron between them for every 20 atoms.", "The crystal comes out as a metal with its U, which suits insulators: a U favours moments, and an order of charges or orbitals that would open a gap can be missed."]}, "run_times": {"this_property": ["Our DFT code, r²SCAN+U single point with Bader charges (20 atoms, 8×8×8 k-mesh, spin-polarised): 28 s on 16 vCPUs (AMD EPYC)."]}}